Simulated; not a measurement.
{"formula": "Ca2Cu2ZrS5", "space_group": "C2/m", "property": "relaxed structure and formation energy", "method": {"name": "r²SCAN", "program": "dft", "known_error": "On compounds other than oxides and halides in our tests, it missed measured formation enthalpies by 0.06 eV per atom and volumes by 1.6% on average. Its competing phases and elements may have used any of our builds. Put on one zero, their energies agreed within 0.13 meV per atom in nine of ten, but about one magnetic run in fifty ended in another state."}, "notes": ["A learned potential took the relaxation's first steps, and DFT finished it. No distortion of lower symmetry was looked for, except any that an order of spins or orbitals brings, so the crystal may be unstable against one.", "The hull is built from a list of measured and predicted phases of these elements, in the same method. Most of those were relaxed by a learned potential and then loosely by DFT, which in a few left the potential's cell as it was.", "In our tests the cohesive energies of 22 transition metals missed by 0.4 eV per atom on average, and a compound carries its elements' errors in proportion.", "A label such as S1 counts that element's sites, in the structure's order.", "Our list of phases has no other structure of this formula, so none was compared.", "r²SCAN puts Cu's and Ag's filled d levels too high, so such a compound's gap is typically 0.6 to 1.1 eV too narrow, and can close."], "caution": "Some of these results are doubtful; see the notes after them.", "values": {"formation_energy_eV_per_atom": -1.593, "energy_above_hull_meV_per_atom": 11, "cohesive_energy_eV_per_atom": 4.83, "band_gap_eV": 0.24, "gap_is_direct": false, "least_direct_gap_eV": 0.45, "density_g_per_cm3": 3.93, "volume_Å3_per_atom": 19.39, "magnetic_order": "none", "dimensions_of_bonding": 3, "is_polar": false, "nearest_neighbours_Å": {"Cu–S": 2.29, "Zr–S": 2.58, "Ca–S": 2.82}, "neighbours": {"Ca": "7 S (4 at 2.82, 2 at 3.09 and 1 at 3.21 Å) [1 more S at 3.72 Å]", "Cu": "4 S (2 at 2.29, 1 at 2.31 and 1 at 2.32 Å) and 2 Zr at 3.10 Å [CuS₄ tetrahedron, angles 101 to 113°]", "Zr": "6 S (2 at 2.58 and 4 at 2.62 Å) and 4 Cu at 3.10 Å [ZrS₆ octahedron]", "S1": "2 Cu at 2.32 Å (180° apart) and 4 Ca at 2.82 Å", "S2": "2 Cu at 2.29 Å (111° apart), 1 Zr at 2.58 Å and 2 Ca at 2.82 Å", "S3": "1 Cu at 2.31 Å, 2 Zr at 2.62 Å and 3 Ca (2 at 3.09 and 1 at 3.21 Å)"}, "shortest_distances_of_other_pairs_Å": {"Ca–Cu": 3.4, "Ca–Ca": 3.77, "Cu–Cu": 3.77, "Zr–Zr": 3.77}, "lowest_mixture_of_other_formulas": [{"formula": "Cu2ZrS3", "space_group": "C2/m", "share_of_atoms": 0.6, "formation_energy_eV_per_atom": -1.032, "structure_is_by_analogy": true}, {"formula": "CaS", "space_group": "Fm-3m", "share_of_atoms": 0.4, "formation_energy_eV_per_atom": -2.461, "structure_is_from": "the Materials Project"}], "energy_above_that_mixture_meV_per_atom": 11}, "structure": {"cell": {"a": 12.559, "b": 3.772, "c": 9.126, "beta": 116.22}, "sites": [["Ca", "4i", 0.1669, 0, 0.7043], ["Cu", "4i", 0.4376, 0, 0.7042], ["Zr", "2a", 0, 0, 0], ["S", "2d", 0, 0.5, 0.5], ["S", "4i", 0.1658, 0, 0.2961], ["S", "4i", 0.3827, 0, 0.0649]], "relaxed_in": "r²SCAN", "before_relaxation": {"source": "a guess, made by putting other elements into a structure that a learned potential had relaxed, and scaling its cell", "space_group": "C2/m", "cell": {"a": 12.608, "b": 3.767, "c": 9.185, "beta": 116.54}, "sites": [["Ca", "4i", 0.1661, 0, 0.7084], ["Cu", "4i", 0.4372, 0, 0.7044], ["Zr", "2a", 0, 0, 0], ["S", "2d", 0, 0.5, 0.5], ["S", "4i", 0.1659, 0, 0.2921], ["S", "4i", 0.3829, 0, 0.062]]}}, "notes_on_the_results": {"notes": ["With a gap as narrow as this crystal's, r²SCAN can put the wrong valley lowest, as it does in Ge.", "Through its 7 S, Ca shares faces with 2 Ca, edges with 3 Ca, 3 Cu and 3 Zr, and corners with 2 Ca, 5 Cu and 2 Zr. Through its 4 S, Cu shares edges with 3 Ca and 2 Zr, and corners with 5 Ca and 3 Cu (Cu–S–Cu 111 to 180°). Through its 6 S, Zr shares edges with 6 Ca, 4 Cu and 2 Zr, and corners with 4 Ca.", "The formation energy is relative to fcc Ca, fcc Cu, ω-Zr (lower in r²SCAN than its usual form) and orthorhombic S₈.", "No moments survive from a start with parallel spins.", "The band gap is indirect, from Γ to the zone-boundary point k = (1, 0, 0). The least direct gap lies at the zone-boundary point k = (1, 0, 0). Here k is in the reciprocal axes of the conventional cell."]}, "run_times": {"relaxation_and_ground_state": ["The learned potential PET-MAD, first guess at the structure, which DFT may not use (10 atoms): 13 s on 4 vCPUs (AMD EPYC).", "r²SCAN single point, 5 runs (10 atoms): from 10 s (81 k-points, light settings) to 28 s (240 k-points) on 4 vCPUs (AMD EPYC), summing to 91 s.", "r²SCAN relaxation (10 atoms, 108 k-points, 6 steps): 11 s on 16 vCPUs (AMD EPYC).", "r²SCAN single point with band energies (10 atoms, 120 k-points, bands at 232 k-points): 11 s on 16 vCPUs (AMD EPYC).", "r²SCAN single point with band energies (10 atoms, 120 k-points, bands at 32 k-points): 18 s on 4 vCPUs (AMD EPYC).", "Together these used 14 vCPU-minutes."]}}